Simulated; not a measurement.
{"material": "amorphous SiO₂/largely crystalline HfO₂ with an oxide layer of Gd, at 10.9×10¹⁴ cations/cm²", "family": "thinner and thicker dipole layers between amorphous silica and largely crystalline hafnia", "design": {"dopant": "Gd", "codopant": null, "share": 50, "cations": 12}, "added_cations_1e14_per_cm2": {"Gd": 10.88}, "method": "Learned potentials made this structure. NEP89 quenched the two films, and PET-MAD relaxed them, and then, with every mass set to 25 u, melted the middle of the stack at 5000 K, held it at 3200 K for 4.5 ps, cooled it to 1400 K in 9 ps and then to 100 K, and relaxed it. r²SCAN in VASP at 420 eV (PAW, Γ point, dipole correction) then relaxed it for up to 12 steps, towards 0.12 eV/Å. Atoms tagged 0 stayed where the potentials put them, and those tagged 2 moved as one body. A threshold shift is the vacuum step of a blank, which is the same stack with a layer of HfO₂, less this stack's. The learned potential is poor for open 4f shells, so it melted Y in place of Gd, and only the DFT relaxation tells the two apart. There Gd is trivalent, with its 4f electrons held in the core, so their levels are left out of the gap. Our DFT code has no PAW file of Eu, Gd or Yb with 4f in the core, so VASP calculated these cells. The undoped ones are our DFT code's. The blank's layer has as many cations as this one. What HSE06 adds to the blank is taken from a blank with eight. No cell was tested for whether bonds still join the silica to the hafnia.", "check_against_measurements": "At this dose the method failed its check. With La, Al and Y, mean shifts from the blank were 0.37 V off, where predicting no shift gives 0.29, though the three came out in the measured order. From the stack with no layer, which wasn't the check's zero, they were 0.20 V off. The measured values were interpolated or scaled from other doses, and the other elements and quantities are unchecked at this one. Measured with Gd alone, in other stacks: about −0.35 V from a cap of unknown dose, though +0.11 V without the gate's silicon overlayer (Caraveo-Frescas et al., Applied Physics Letters, 2012).", "limits": "There is no silicon channel, gate metal or fixed charge, and the layer was put at the interface by hand. The potentials have no explicit long-range electrostatics. PET-MAD's energies favour large dipoles more than r²SCAN's do, so it probably exaggerates differences between layers. The slab's free faces can set its gap. The melt's height is fixed by an assumed volume for each oxide, which the added thickness mostly repeats.", "note": "This is one small glass. Its step scatters from glass to glass by 0.6 to 1.2 V, depending on the layer, so only the mean of many is a prediction. A state's shares are of its weight inside VASP's PAW spheres, and another division would give other shares.", "zero_of_the_shifts": "The blank only adds HfO₂ to HfO₂, which should shift nothing, yet its vacuum step lies 0.41 ± 0.05 V from that of the stack with no layer, for an unknown cause. So the zero of these shifts is unsure by about that much, and those from the blank were mostly more negative than the measured ones.", "threshold_shift_of_all_cells_V": {"mean": -0.701, "standard_error": 0.078, "cells": 128, "mean_from_the_stack_with_no_layer": -0.291}, "r2SCAN": {"vacuum_step_hafnia_less_silica_eV": -1.787, "slab_gap_eV": 4.318, "highest_filled_state_shares": {"O": 0.97, "Si": 0.0, "Hf": 0.0, "Gd": 0.02}, "lowest_empty_state_shares": {"O": 0.16, "Si": 0.0, "Hf": 0.75, "Gd": 0.09}, "threshold_shift_V": 0.039, "largest_force_left_eV_per_angstrom": 0.056, "dopants": {"Gd": {"effective_coordination_number": 5.37, "oxygen_bond_angstrom": 2.289, "share_of_its_oxygens_on_Si": 0.42, "share_of_its_oxygens_on_Hf": 0.55}}, "Si_O_Si_bridges": 41, "oxygens_on_one_Si": 14, "O_O_bonds": 0}, "structure_from_the_learned_potentials": {"cell_angstrom": [10.5, 10.5, 31.0], "elements": "O Si O O O Si Si Si Si O O Si O O O O Si O O O O O O Si O Si O O O O O Si O O O O Si O O Si O O Si O Si Si O O O Si Si Si Si O Si Si O Si O O O Si Si O O O O O O O O O O Hf O O O Hf Hf Hf O O O Hf O O O O Hf Hf Hf Hf O Hf Hf O O O O O Hf Hf O O O Hf Hf Hf O O O O O O O Hf O O O O O O O Hf O O Hf Hf Hf O O Hf O O O O Hf O O O O O O Hf O O O Gd O Gd Gd O O O O Gd Gd O O Gd O O Gd O O Gd O Gd Gd O Gd O O Gd", "tags": "100111011111110000011000110101110111101010111000010100011101000001110001222211122121211111112122112221212221222211121112211212122111221122112212111111111111111111111111111111", "positions_angstrom": [[6.26, 10.464, 13.804], [4.524, 10.298, 6.017], [1.972, 4.996, 6.563], [3.173, 10.478, 9.953], [3.247, 8.529, 11.692], [5.894, 9.673, 15.142], [3.104, 3.962, 7.134], [9.522, 7.122, 12.436], [4.416, 7.717, 10.925], [1.107, 8.87, 10.156], [7.237, 5.579, 10.527], [8.654, 9.056, 16.837], [1.602, 0.027, 12.231], [7.473, 2.814, 10.394], [4.598, 0.019, 7.655], [3.506, 0.895, 5.354], [0.924, 6.164, 7.028], [7.426, 4.479, 6.41], [9.435, 8.549, 8.727], [2.15, 4.499, 10.981], [5.465, 7.08, 11.978], [1.912, 10.171, 6.959], [0.801, 6.593, 8.598], [9.848, 1.529, 6.362], [9.818, 5.72, 13.238], [3.28, 4.902, 14.748], [3.828, 8.836, 5.793], [9.929, 2.582, 11.267], [4.62, 3.964, 6.466], [5.09, 0.181, 16.17], [6.646, 4.838, 12.885], [0.119, 7.741, 9.569], [3.237, 8.404, 8.312], [7.328, 2.279, 14.631], [3.874, 6.001, 15.81], [4.73, 4.197, 11.052], [2.234, 9.665, 11.053], [7.57, 10.186, 7.61], [2.87, 3.652, 15.743], [2.565, 8.672, 6.837], [10.244, 8.258, 13.319], [9.697, 3.078, 6.768], [6.838, 1.426, 13.37], [3.795, 6.466, 10.153], [6.81, 6.211, 11.939], [2.15, 1.126, 6.237], [9.974, 0.565, 7.675], [9.91, 5.659, 6.644], [6.497, 2.114, 6.998], [3.462, 4.887, 10.186], [7.138, 0.727, 6.427], [8.624, 1.734, 10.916], [8.919, 4.444, 7.116], [8.658, 4.427, 8.735], [4.135, 9.626, 8.94], [7.342, 4.232, 9.632], [5.165, 8.78, 9.895], [5.305, 3.854, 12.516], [6.092, 4.233, 8.612], [1.996, 8.722, 14.987], [2.488, 2.455, 7.133], [8.942, 10.105, 8.493], [6.124, 3.7, 7.069], [1.508, 7.546, 6.354], [8.492, 1.073, 5.582], [7.906, 7.245, 12.492], [8.741, 0.436, 9.902], [10.009, 6.967, 10.884], [3.309, 4.565, 8.599], [6.03, 0.002, 5.481], [0.724, 1.404, 5.504], [5.658, 2.293, 12.634], [3.532, 2.607, 23.828], [5.282, 3.724, 24.109], [0.035, 5.134, 23.627], [5.275, 5.094, 25.578], [1.716, 4.004, 21.934], [6.989, 0.02, 21.516], [7.013, 5.395, 21.496], [7.034, 1.141, 25.219], [7.032, 10.384, 23.637], [8.793, 9.222, 21.836], [1.781, 10.344, 25.591], [5.404, 2.8, 20.105], [7.029, 7.858, 23.82], [5.354, 9.301, 22.077], [10.309, 1.43, 19.74], [7.118, 3.963, 19.985], [1.765, 7.845, 20.027], [3.556, 10.249, 21.546], [10.464, 5.414, 21.494], [0.705, 3.294, 16.097], [3.52, 5.134, 23.628], [8.748, 2.649, 20.427], [8.785, 3.722, 24.112], [8.778, 5.097, 25.579], [5.126, 5.96, 18.171], [3.617, 3.858, 19.926], [8.787, 10.345, 25.589], [5.282, 10.345, 25.592], [5.279, 8.975, 24.119], [3.494, 5.247, 21.51], [3.529, 10.383, 23.635], [3.322, 6.407, 19.836], [0.034, 2.607, 23.83], [3.525, 6.386, 25.213], [1.782, 3.725, 24.116], [0.087, 0.055, 21.426], [0.034, 10.385, 23.631], [0.028, 7.859, 23.823], [5.286, 2.287, 25.639], [1.774, 7.538, 25.642], [8.771, 3.971, 22.002], [7.178, 6.656, 19.813], [1.954, 1.038, 21.245], [3.533, 1.138, 25.219], [5.298, 3.938, 21.947], [1.691, 6.498, 21.605], [10.375, 6.701, 19.742], [1.785, 2.287, 25.646], [5.28, 7.535, 25.641], [0.11, 9.287, 19.78], [5.027, 1.159, 21.206], [7.027, 6.388, 25.208], [8.823, 1.221, 21.826], [7.025, 5.133, 23.623], [5.203, 7.423, 19.596], [8.78, 8.975, 24.115], [0.034, 1.136, 25.219], [1.001, 1.255, 15.846], [6.964, 9.25, 19.939], [8.719, 7.967, 20.152], [7.036, 2.608, 23.825], [8.775, 7.537, 25.64], [8.762, 6.548, 21.721], [10.206, 4.113, 19.865], [1.778, 8.975, 24.116], [3.527, 7.858, 23.829], [5.242, 6.437, 21.496], [5.37, 8.549, 17.877], [1.779, 5.095, 25.59], [8.783, 2.288, 25.646], [1.701, 9.144, 21.931], [0.028, 6.389, 25.213], [0.727, 5.424, 16.653], [8.622, 7.806, 17.887], [2.114, 7.488, 17.976], [3.429, 1.685, 16.842], [8.018, 1.105, 12.308], [9.36, 5.477, 17.869], [0.768, 6.963, 14.935], [4.346, 4.282, 13.725], [1.992, 5.434, 13.953], [8.527, 10.455, 17.669], [4.976, 1.936, 18.335], [0.577, 4.093, 12.281], [8.406, 4.095, 14.747], [7.146, 1.427, 19.892], [3.6, 8.92, 20.052], [0.694, 10.172, 14.135], [5.037, 8.335, 15.049], [2.5, 10.469, 17.725], [3.343, 8.762, 16.685], [9.382, 3.487, 16.846], [10.44, 3.344, 14.274], [6.053, 6.845, 16.411], [7.883, 5.704, 16.135], [6.355, 0.096, 18.176], [1.609, 2.806, 20.065], [1.817, 2.9, 17.919], [2.986, 5.384, 17.849], [7.288, 9.052, 15.894], [10.062, 9.129, 16.068], [0.353, 0.278, 17.809]]}, "structure_after_r2SCAN": {"cell_angstrom": [10.5, 10.5, 31.0], "elements": "O Si O O O Si Si Si Si O O Si O O O O Si O O O O O O Si O Si O O O O O Si O O O O Si O O Si O O Si O Si Si O O O Si Si Si Si O Si Si O Si O O O Si Si O O O O O O O O O O Hf O O O Hf Hf Hf O O O Hf O O O O Hf Hf Hf Hf O Hf Hf O O O O O Hf Hf O O O Hf Hf Hf O O O O O O O Hf O O O O O O O Hf O O Hf Hf Hf O O Hf O O O O Hf O O O O O O Hf O O O Gd O Gd Gd O O O O Gd Gd O O Gd O O Gd O O Gd O Gd Gd O Gd O O Gd", "tags": "100111011111110000011000110101110111101010111000010100011101000001110001222211122121211111112122112221212221222211121112211212122111221122112212111111111111111111111111111111", "positions_angstrom": [[6.124, 10.273, 13.631], [4.524, 10.298, 6.017], [1.972, 4.996, 6.563], [3.154, 10.474, 9.936], [3.227, 8.538, 11.689], [5.758, 9.431, 14.95], [3.104, 3.962, 7.134], [9.42, 7.035, 12.376], [4.374, 7.701, 10.92], [1.083, 8.837, 10.175], [7.236, 5.531, 10.538], [8.466, 8.8, 16.707], [1.575, 0.039, 12.19], [7.427, 2.777, 10.374], [4.598, 0.019, 7.655], [3.506, 0.895, 5.354], [0.924, 6.164, 7.028], [7.426, 4.479, 6.41], [9.435, 8.549, 8.727], [2.159, 4.41, 10.958], [5.387, 6.999, 11.969], [1.912, 10.171, 6.959], [0.801, 6.593, 8.598], [9.848, 1.529, 6.362], [9.68, 5.631, 13.181], [3.103, 4.781, 14.599], [3.828, 8.836, 5.793], [9.873, 2.503, 11.221], [4.62, 3.964, 6.466], [4.954, -0.077, 15.998], [6.568, 4.739, 12.853], [0.097, 7.721, 9.563], [3.237, 8.404, 8.312], [7.118, 2.068, 14.614], [3.658, 5.844, 15.719], [4.737, 4.172, 10.974], [2.218, 9.659, 11.028], [7.57, 10.186, 7.61], [2.674, 3.478, 15.503], [2.565, 8.672, 6.837], [10.146, 8.173, 13.24], [9.697, 3.078, 6.768], [6.683, 1.272, 13.298], [3.717, 6.46, 10.159], [6.73, 6.138, 11.93], [2.15, 1.126, 6.237], [9.974, 0.565, 7.675], [9.91, 5.659, 6.644], [6.497, 2.114, 6.998], [3.445, 4.87, 10.17], [7.138, 0.727, 6.427], [8.555, 1.681, 10.896], [8.919, 4.444, 7.116], [8.658, 4.427, 8.735], [4.135, 9.626, 8.94], [7.338, 4.204, 9.621], [5.148, 8.761, 9.904], [5.225, 3.768, 12.446], [6.092, 4.233, 8.612], [1.84, 8.652, 14.914], [2.488, 2.455, 7.133], [8.942, 10.105, 8.493], [6.124, 3.7, 7.069], [1.508, 7.546, 6.354], [8.492, 1.073, 5.582], [7.811, 7.198, 12.466], [8.698, 0.386, 9.908], [9.951, 6.907, 10.84], [3.309, 4.565, 8.599], [6.03, 0.002, 5.481], [0.724, 1.404, 5.504], [5.537, 2.194, 12.564], [3.374, 2.282, 23.639], [5.124, 3.399, 23.921], [-0.123, 4.809, 23.439], [5.117, 4.77, 25.39], [1.569, 3.689, 21.773], [6.828, -0.287, 21.349], [6.868, 5.082, 21.322], [6.877, 0.816, 25.03], [6.875, 10.06, 23.448], [8.632, 8.905, 21.689], [1.623, 10.02, 25.402], [5.267, 2.524, 19.94], [6.871, 7.533, 23.631], [5.194, 8.994, 21.896], [10.153, 1.118, 19.578], [6.994, 3.676, 19.803], [1.589, 7.538, 19.893], [3.397, 9.927, 21.366], [10.311, 5.1, 21.334], [0.544, 3.09, 16.009], [3.362, 4.81, 23.439], [8.604, 2.337, 20.274], [8.628, 3.398, 23.924], [8.621, 4.773, 25.391], [4.968, 5.688, 18.042], [3.501, 3.595, 19.794], [8.629, 10.02, 25.4], [5.124, 10.021, 25.404], [5.122, 8.651, 23.931], [3.334, 4.954, 21.343], [3.371, 10.058, 23.447], [3.145, 6.136, 19.687], [-0.124, 2.283, 23.641], [3.368, 6.061, 25.024], [1.625, 3.4, 23.927], [-0.076, -0.259, 21.264], [-0.124, 10.061, 23.443], [-0.13, 7.535, 23.634], [5.128, 1.963, 25.45], [1.617, 7.213, 25.454], [8.612, 3.65, 21.836], [7.02, 6.367, 19.671], [1.776, 0.689, 21.098], [3.376, 0.814, 25.03], [5.175, 3.609, 21.782], [1.536, 6.169, 21.452], [10.22, 6.405, 19.621], [1.627, 1.963, 25.457], [5.122, 7.211, 25.452], [-0.064, 8.973, 19.645], [4.819, 0.829, 20.943], [6.869, 6.064, 25.02], [8.68, 0.903, 21.659], [6.867, 4.809, 23.435], [5.042, 7.122, 19.45], [8.622, 8.651, 23.927], [-0.124, 0.812, 25.031], [0.874, 1.064, 15.791], [6.843, 8.968, 19.798], [8.553, 7.666, 20.018], [6.878, 2.284, 23.636], [8.618, 7.213, 25.451], [8.604, 6.222, 21.563], [10.062, 3.794, 19.731], [1.62, 8.651, 23.927], [3.37, 7.534, 23.64], [5.084, 6.101, 21.315], [5.254, 8.264, 17.755], [1.621, 4.771, 25.401], [8.626, 1.964, 25.457], [1.548, 8.808, 21.755], [-0.13, 6.065, 25.024], [0.513, 5.176, 16.557], [8.423, 7.558, 17.763], [1.892, 7.268, 17.832], [3.309, 1.498, 16.604], [7.934, 1.065, 12.288], [9.134, 5.178, 17.782], [0.587, 6.864, 14.937], [4.228, 4.224, 13.608], [1.839, 5.381, 13.826], [8.344, 10.212, 17.513], [4.865, 1.76, 18.133], [0.514, 4.05, 12.195], [8.284, 3.88, 14.604], [6.98, 1.154, 19.789], [3.436, 8.616, 19.872], [0.538, 10.102, 14.003], [4.891, 8.099, 14.867], [2.424, 10.316, 17.649], [3.222, 8.543, 16.588], [9.218, 3.193, 16.735], [10.354, 3.166, 14.169], [5.893, 6.578, 16.256], [7.754, 5.46, 16.003], [6.183, -0.147, 18.028], [1.494, 2.484, 19.899], [1.767, 2.825, 17.751], [2.785, 5.086, 17.711], [7.144, 8.805, 15.71], [9.904, 8.856, 15.983], [0.221, -0.068, 17.668]]}, "run_times": ["melt and quench of 2 cells with the learned potential PET-MAD, 64 runs (174 atoms): 2,160 to 6,438 s each on 4 vCPUs (AMD EPYC, Intel Xeon).", "r²SCAN relaxation in VASP, 128 runs (174 atoms): 1,332 to 7,507 s each on 16 vCPUs (AMD EPYC, Intel Xeon).", "HSE06 single point in VASP, 4 runs (174 atoms): 1,498 to 1,744 s each on 16 vCPUs (AMD EPYC)."]}